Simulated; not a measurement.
{"formula": "Gd2(SO4)3", "space_group": "R-3c", "property": "electric field gradients and quadrupole couplings", "method": {"name": "r²SCAN", "program": "dft", "known_error": "In our tests on 74 crystals, none a known magnet or with a U, 83 quadrupole couplings lay typically 10% from the measured ones, but small ones can be far off, and in four salts with nearly degenerate d orbitals Fe's Mössbauer splittings were mostly 1.6 to 3 times too large."}, "notes": ["The gradients are for atoms at rest. Vzz is the tensor's principal value of largest size. A coupling is the size of eQVzz/h, for the isotope's tabulated quadrupole moment Q (Stone, IAEA, INDC(NDS)-0833, 2021). A site's number counts its element's sites in the structure's order.", "Spin–orbit coupling is left out, which can move the gradients at and beside Gd. In our tests it moved some heavy elements' by next to nothing, and Bi's in Bi₂Se₃ by over half.", "The gradient at Gd is less sure than the known error says: in our tests on three metals, Gd's was 0.4 to 1.6 times the measured one.", "The gradients are those of the magnetic state, whose order, uneven filling of the orbitals or slight distortion can give a site a gradient or an asymmetry that the structure's symmetry forbids. Where it makes a site's atoms differ, the largest is given. An NQR line leaves out the hyperfine field of that order, which would split it.", "The remaining notes are on the crystal's structure and ground state.", "The gap in r²SCAN is typically 20 to 30% too narrow, by our tests.", "r²SCAN can choose the wrong magnetic order, or give one to a crystal that really has none."], "caution": "The crystal's structure or ground state is in some doubt; see the notes after the results.", "structure": {"cell": {"a": 9.343, "c": 23.934}, "sites": [["Gd", "12c", 0, 0, 0.1425], ["S", "18e", 0.2835, 0, 0.25], ["O", "36f", 0.0257, 0.2062, 0.2003], ["O", "36f", 0.032, 0.2187, 0.9086]], "relaxed_in": "r²SCAN", "starting_structure": "a guess, made by putting other elements into another crystal's structure, and relaxing or resizing it with learned potentials"}, "values": {"sites": {"Gd": {"Vzz_1e21_V_per_m2": 2.8, "asymmetry": 0.0, "isotope": "155Gd", "quadrupole_coupling_size_MHz": 86.1, "highest_NQR_line_MHz": 43.0}, "S": {"Vzz_1e21_V_per_m2": 0.51, "asymmetry": 0.1, "isotope": "33S", "quadrupole_coupling_size_MHz": 0.849, "highest_NQR_line_MHz": 0.425}, "O1": {"Vzz_1e21_V_per_m2": 13.9, "asymmetry": 0.01, "Vzz_axis": "towards a neighbouring S", "isotope": "17O", "quadrupole_coupling_size_MHz": 8.63, "highest_NQR_line_MHz": 2.59}, "O2": {"Vzz_1e21_V_per_m2": 13.9, "asymmetry": 0.01, "Vzz_axis": "towards a neighbouring S", "isotope": "17O", "quadrupole_coupling_size_MHz": 8.62, "highest_NQR_line_MHz": 2.58}}}, "ground_state": {"method": "r²SCAN", "program": "dft", "energy_above_hull_meV_per_atom": 12, "magnetic_order": "ferromagnetic", "kind_of_order_is_decided_in_this_method": false}, "notes_on_the_results": {"notes": ["By Löwdin's projections, O1's p orbital along the axis of Vzz holds 1.45 electrons, and the two across it 1.79 each on average; O2's p orbital along the axis of Vzz holds 1.45 electrons, and the two across it 1.78 each on average. These counts move charge from anions to cations, so they compare only between sites with like neighbours, and to about 0.03 electron. In our tests such counts followed large changes of a gradient, but not always those of about 10%.", "The remaining notes are on the crystal's structure and ground state.", "The crystal lies 12 meV per atom above another structure of this formula, one built by analogy with a form of Sm₂S₃O₁₂, in space group C2/c.", "The magnetic order is undecided, since the lowest states are too close to rank with confidence."]}, "run_times": {"this_property": ["r²SCAN single point with electric field gradients (34 atoms, 4×4×4 k-mesh, spin-polarised): 40 s on 16 vCPUs (Intel Xeon).", "r²SCAN single point (34 atoms, 4×4×4 k-mesh, spin-polarised): 59 s on 16 vCPUs (Intel Xeon).", "Together these used 26 vCPU-minutes."]}}